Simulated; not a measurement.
{"title": "HF adding across the Si–N back bond (to *NH) of (*N)₂(*NH)SiF, with MeOH as the proton's relay, on β-Si₃N₄(0001) with 6.0 NH₂ and 6.0 NH per nm²", "sort": "addition across a back bond", "process": "chemical etching, by neutral molecules or atoms in a vacuum, with no ions, light or solvent", "equation": "(*N)₂(*NH)SiF + HF(g) + MeOH(g) → (*N)₂SiF₂···*NH₂ + CH₃OH(g)", "notation": "A star marks an atom that is bound to the rest of the solid, a dot a dangling bond, and (g) one molecule or atom in the gas.", "surface": "β-Si₃N₄(0001) with 6.0 NH₂ and 6.0 NH per nm². On the reacting Si atom, F took the place of NH₂.", "molecules": ["HF, hydrogen fluoride", "MeOH, methanol"], "series": [{"series": "A molecule breaks one of a surface atom's bonds (the etchant: HF; the surface: β-Si₃N₄(0001) with 6.0 NH₂ and 6.0 NH per nm²; the site: 1; the bond: to *NH (a back bond); the atom's end groups: F; the atom's bonds to the solid: 3)", "what_changes": "the proton's relay", "here": "MeOH"}, {"series": "A molecule breaks one of a surface atom's bonds (the etchant: HF; the proton's relay: MeOH; the atom's end groups: F; the atom's bonds to the solid: 3; the kind of bond: one to the solid)", "what_changes": "the surface and its site", "here": "β-Si₃N₄(0001) with 6.0 NH₂ and 6.0 NH per nm²; site 1; (*N)₂(*NH)SiF; bond to *NH (a back bond)"}, {"series": "A molecule breaks one of a surface atom's bonds (the etchant: HF; the proton's relay: MeOH; the surface: β-Si₃N₄(0001) with 6.0 NH₂ and 6.0 NH per nm²; the site: 1; the atom's end groups at first: F; the kind of bond: one to the solid; the earlier steps' gas: HF)", "what_changes": "the number of earlier steps on that atom", "here": "0, (*N)₂(*NH)SiF, bond to *NH (a back bond)"}], "method": {"slab": "The slab was cut from the bulk crystal, with five atomic planes. Its lowest layers are held at the bulk's places, and their cut bonds are capped with H. Its top was annealed with the learned potential PET-MAD-S 1.6, and r²SCAN+rVV10 then chose among several forms. For this record DFT relaxed all but the 60 held atoms of the slab's 157 (Si₄₅N₆₈H₄₃F), in a periodic cell of 13.16 by 13.16 Å at 120° (1.50 nm²) that is 27.5 Å high. The cell's sides and the held atoms' places were set beforehand, with our DFT code, another plane-wave PAW code.", "dft": "Plane-wave PAW DFT in VASP 6.6.1, with a cutoff of 500 eV, the Γ point alone, Gaussian smearing of 0.01 eV and a dipole correction. Each gas is one molecule in a box, at the same cutoff. The PAW datasets are VASP's C_GW_new, F_GW_new, H_GW, N_GW_new, O_GW_new and Si, whose projectors are applied in real space on slabs. Structures were converged on r²SCAN+rVV10's own forces, to 0.03 eV/Å unless a doubt says otherwise, by our optimiser, in which a learned potential only chooses the next point. Each energy is then a single point from a fresh start, with its total moment held at a whole number. Where a closed shell on a slab had orbitals that polarise easily, or a narrow gap, a start with opposed moments was tried too, and a triplet if that won, if the gap was narrow or, in r²SCAN+rVV10, if one atom had filled and empty levels close together. A molecule with a small gap was tried at other total moments. Other methods began from r²SCAN+rVV10's moments, and on a slab kept an open shell's total. The lowest state is given, and that search can miss a lower one. The values in HSE06-D3(BJ), rev-vdW-DF2 and RPBE are such single points on r²SCAN+rVV10's structures, and not those methods' own minima or saddles. RPBE has no dispersion term, so can put a state that dispersion binds, as it does a large adsorbed molecule, far too high. Short launches in RPBE start each run, seed its spins, and print the charges of r²SCAN+rVV10's orbitals, which they then hold still. Their energies and forces, of which VASP can warn, aren't used. HSE06's exact exchange is on VASP's coarser grid (PRECFOCK = Fast), which by an estimate puts about 1% of such cases off by 0.02 to 0.05 eV, or over 10% of a small value.", "search": "Paths were searched with the potential PET-MAD (PET-MAD-S 1.6, learned from r²SCAN without spin), with D3(BJ) added. From 1 choice of reacting atoms it relaxed 162 poses with the bonds half made, tried to climb from 12 of them to saddles, and drove the bonds from 16 other starts, and found 8 paths, repeats included. 5 of the lowest paths were then tried in DFT. The record gives one that runs downhill from the gas if there is one, and otherwise the lowest, preferring those without side reactions. Each saddle has a negative curvature in DFT, and was followed down on both sides. A lower path, or another reaction altogether, may exist. Any barrier between the gas and the path's start wasn't searched for in DFT. Beside those counts, a second search from 28 new starts, with another learned potential, offered DFT one further path. The lowest product was also sought by a second search, from new starts. Adsorbed forms were then sought again, by 350 relaxations on PET-MAD, this time also keeping those in which a proton passes to a base. Some began on the nearby NH₂ groups, which was only tried for hydrogen halides. DFT relaxed 4 of the new forms, which gave the adsorbed complex.", "clusters": "A value “on a cluster” is the slab's in HSE06-D3(BJ), plus the named method's less HSE06-D3(BJ)'s on CH13F2N3OSi2, which is cut from each structure around the reacting atoms, with H on its 7 cut bonds. A gas is its own cluster. Those runs are PySCF's, all-electron and scalar-relativistic (X2C), with density fitting and no counterpoise correction. The functionals are in x2c-TZVPPall with added diffuse functions, and the VV10 and rVV10 terms are evaluated on densities that were converged without them. CCSD(T) is on restricted Hartree–Fock orbitals in x2c-TZVPPall, with a frozen core, and without the empty natural orbitals that MP2 and HSE06 hardly fill. MP2 adds those orbitals and the step to x2c-QZVPPall with diffuse functions, without extrapolating. Whatever the cluster leaves out, such as most of a molecule's binding by dispersion, stays the hybrid's. As a test of the cut, the change from r²SCAN+rVV10 to HSE06-D3(BJ) in the barrier differs by 0.08 eV between cluster and slab, or 6% of that value. In six steps of deposition, ωB97M-V's values on a cluster lay a mean 0.07 eV (6%) from its values on the whole slab in our DFT code, mostly binding more, and 0.19 eV (25%) for one adsorption.", "zero_point_terms": "They are harmonic, from the vibrations of 15 atoms at and around the reacting bonds, with all the others held. DFT's are from central differences of 0.03 Å, which soften the turning of an X–H, so that a free H₂'s or HF's reads up to about 200i cm⁻¹. "}, "known_errors": ["Where 17 saddles from the same search were set against experiments, mostly for small molecules on silicon and metals, r²SCAN+rVV10's energy from the gas was off by 0.38 eV on average (70% of their mean size), and too low in 16. Against seven measured activation energies of eliminations from silanes, halodisilanes and germanes in the gas, r²SCAN+rVV10 with zero-point terms was off by 0.18 eV on average (8%), and missed our mark on the changes between like reactions (0.28 eV off, or about 100% of their mean size). On those molecules ωB97M-V (7%) and CCSD(T) (5%) met our marks. The highest step of one atom's removal didn't predict the measured activation energies of eight whole etches of Si and SiO₂, and missed our mark. Three of those, all by halogens or their atoms, had a stage for which no path to a stable product was found, and the other five were off by 0.8 eV on average (about 80%). These checks, and any counts of repeated searches, are from calculations in our DFT code, another code. The quickest 26 of 28 steps that were searched afresh in both codes had the same sort of outcome, though in one a search found only a part of the path. Their r²SCAN+rVV10 barriers and other energies differed by a mean 0.018 eV (under 2%), and by at most 0.05 eV but for two reaction energies (0.13 and 0.28 eV), whose searches probably found different products. The other 2 weren't compared.", "In a random 44 steps with a whole barrier, a harder search from another seed moved that by a mean 0.04 eV (3%), and lowered no highest saddle by over 0.05 eV, but in two it found only a barrier 0.3 or 0.5 eV (5 or 48%) higher. Of eight with a partial or stray path, it lowered one by 1.05 eV (75% of those barriers' mean). Of 11 with no barrier, it gave a saddle in one. ", "Energies are electronic ones, extrapolated to no smearing, with no zero-point, thermal or entropy terms and no spin–orbit coupling. They hold for this slab and coverage, and the slab's size wasn't varied for this case.", "A lower adsorbed form may still lie nearby. "], "doubts": ["The crystal's own narrow channels run straight through the slab, to its held back.", "Some of these results are doubtful; see the notes after them."], "reacting_bonds": {"mechanism_searched": "The reacting Si atom gains F, and its N gains H. The proton goes by way of MeOH, which takes it and gives up one of its own. The learned potential found no product in which those two stay apart, so they may keep a dative bond (···).", "site_and_mechanism": "by a relay", "bonds_to_form": ["Si85–F158", "O161–H159", "N99–H165"], "bonds_to_break": ["F158–H159", "O161–H165"], "bonds_free_to_break_or_stay": ["Si85–N99"]}, "outcome": "Two saddles were found on the path. The step's largest rise is from the adsorbed complex to the products apart.", "values": [{"quantity": "barrier", "definition": "The energy of saddle 1 less that of the adsorbed complex. It's the path's largest rise from a minimum to a later saddle. The path itself starts 0.42 eV above the latter, and no barrier between those two was calculated.", "eV": {"r²SCAN+rVV10": 1.35, "CCSD(T) on a cluster": 1.63, "HSE06-D3(BJ)": 1.41, "rev-vdW-DF2": 1.29, "RPBE": 1.46, "ωB97M-V on a cluster": 1.55}, "agreement": "The slab's 3 methods with dispersion span 0.12 eV, or 9% of r²SCAN+rVV10's value.", "zero_point_term_to_add_eV": {"r²SCAN+rVV10": -0.1}}, {"quantity": "saddle's energy from the gas", "definition": "The energy of saddle 1 less that of the reactants apart. It's negative where the saddle lies below the gas's level.", "eV": {"r²SCAN+rVV10": -0.2, "CCSD(T) on a cluster": 0.21, "HSE06-D3(BJ)": 0.0, "rev-vdW-DF2": -0.14, "RPBE": 0.88, "ωB97M-V on a cluster": 0.12}, "agreement": "The slab's 3 methods with dispersion span 0.20 eV, or 100% of r²SCAN+rVV10's value. RPBE, without dispersion, has the opposite sign to r²SCAN+rVV10. CCSD(T) on a cluster has the opposite sign to r²SCAN+rVV10. ωB97M-V on a cluster has the opposite sign to r²SCAN+rVV10.", "zero_point_term_to_add_eV": {"r²SCAN+rVV10": 0.01}}, {"quantity": "reverse barrier", "definition": "The energy of saddle 1 less that of the path's end. It's the largest such rise on the way back from the path's end.", "eV": {"r²SCAN+rVV10": 0.41, "CCSD(T) on a cluster": 0.55, "HSE06-D3(BJ)": 0.38, "rev-vdW-DF2": 0.33, "RPBE": 0.39, "ωB97M-V on a cluster": 0.54}, "agreement": "The slab's 3 methods with dispersion span 0.08 eV, or 20% of r²SCAN+rVV10's value.", "zero_point_term_to_add_eV": {"r²SCAN+rVV10": -0.17}}, {"quantity": "largest rise", "definition": "Each method's own largest rise from one state to a later one, between the reactants and the products, among the states that it calculated. In r²SCAN+rVV10 it's from the adsorbed complex to the products apart.", "eV": {"r²SCAN+rVV10": 1.63, "CCSD(T) on a cluster": 1.69, "HSE06-D3(BJ)": 1.65, "rev-vdW-DF2": 1.6, "RPBE": 1.46, "ωB97M-V on a cluster": 1.64}, "agreement": "The slab's 3 methods with dispersion span 0.05 eV, or 3% of r²SCAN+rVV10's value.", "zero_point_term_to_add_eV": {"r²SCAN+rVV10": 0.03}}, {"quantity": "adsorption energy", "definition": "The energy of the adsorbed complex less that of the reactants apart. It's negative where the gas binds, before it reacts. Only places near the reacting sites were searched.", "eV": {"r²SCAN+rVV10": -1.55, "CCSD(T) on a cluster": -1.41, "HSE06-D3(BJ)": -1.41, "rev-vdW-DF2": -1.43, "RPBE": -0.58, "ωB97M-V on a cluster": -1.43}, "agreement": "The slab's 3 methods with dispersion agree on the sign, and span 0.14 eV, or 9% of r²SCAN+rVV10's value. RPBE, without dispersion, has the same sign as r²SCAN+rVV10.", "zero_point_term_to_add_eV": {"r²SCAN+rVV10": 0.11}}, {"quantity": "reaction energy", "definition": "The energy of the products apart less that of the reactants apart. It's negative where the step releases energy. The surface after was relaxed from this path's end, and may not be in its lowest form.", "eV": {"r²SCAN+rVV10": 0.08, "CCSD(T) on a cluster": 0.27, "HSE06-D3(BJ)": 0.24, "rev-vdW-DF2": 0.17, "RPBE": 0.69, "ωB97M-V on a cluster": 0.21}, "agreement": "The slab's 3 methods with dispersion agree on the sign, and span 0.16 eV. RPBE, without dispersion, has the same sign as r²SCAN+rVV10.", "zero_point_term_to_add_eV": {"r²SCAN+rVV10": 0.14}}, {"quantity": "reaction energy before anything leaves", "definition": "The energy of the path's end less that of the reactants apart.", "eV": {"r²SCAN+rVV10": -0.61, "CCSD(T) on a cluster": -0.34, "HSE06-D3(BJ)": -0.39, "rev-vdW-DF2": -0.46, "RPBE": 0.49, "ωB97M-V on a cluster": -0.42}, "agreement": "The slab's 3 methods with dispersion agree on the sign, and span 0.22 eV, or 36% of r²SCAN+rVV10's value. RPBE, without dispersion, has the opposite sign to r²SCAN+rVV10.", "zero_point_term_to_add_eV": {"r²SCAN+rVV10": 0.18}}, {"quantity": "desorption energy of what leaves", "definition": "The energy of the products apart less that of the path's end. It includes the surface's relaxation afterwards, and no barrier to it was searched for.", "eV": {"r²SCAN+rVV10": 0.69, "CCSD(T) on a cluster": 0.61, "HSE06-D3(BJ)": 0.63, "rev-vdW-DF2": 0.63, "RPBE": 0.2, "ωB97M-V on a cluster": 0.62}, "agreement": "The slab's 3 methods with dispersion agree on the sign, and span 0.06 eV, or 9% of r²SCAN+rVV10's value. RPBE, without dispersion, has the same sign as r²SCAN+rVV10.", "zero_point_term_to_add_eV": {"r²SCAN+rVV10": -0.05}}], "rate_constants": {"about": "log₁₀ of rates in s⁻¹ over one saddle at one site, by harmonic transition-state theory. Each takes its method's energies, and r²SCAN+rVV10's quantum vibrations of the atoms that the zero-point terms cover, with those under 50 cm⁻¹ raised to that. The spread is that of the methods with dispersion. It isn't the whole error, since tunnelling, other paths, anharmonic motion and the other atoms' entropy are left out. None is given where a barrier is too low for the theory, or from a molecule that the method binds by under 3kT. They haven't been checked against measurements, and aren't rates of growth or etching.", "tables": [{"of": "From the adsorbed complex over saddle 1. The molecule can desorb instead, so this doesn't rank gases by how readily they react. The products lie above this saddle, so the whole step can be far slower.", "rates": [{"celsius": 25, "log10_per_second": {"r²SCAN+rVV10": -9.2, "CCSD(T) on a cluster": -13.9, "HSE06-D3(BJ)": -10.2, "rev-vdW-DF2": -8.2, "RPBE": -11.1, "ωB97M-V on a cluster": -12.6}, "spread_in_decades": 5.7}, {"celsius": 250, "log10_per_second": {"r²SCAN+rVV10": -0.1, "CCSD(T) on a cluster": -2.8, "HSE06-D3(BJ)": -0.7, "rev-vdW-DF2": 0.4, "RPBE": -1.3, "ωB97M-V on a cluster": -2.1}, "spread_in_decades": 3.2}, {"celsius": 600, "log10_per_second": {"r²SCAN+rVV10": 4.7, "CCSD(T) on a cluster": 3.0, "HSE06-D3(BJ)": 4.3, "rev-vdW-DF2": 5.0, "RPBE": 4.0, "ωB97M-V on a cluster": 3.5}, "spread_in_decades": 2.0}]}, {"of": "Backwards from the path's end over saddle 1. The molecule can desorb instead, so this doesn't rank gases by how readily they react.", "rates": [{"celsius": 25, "log10_per_second": {"r²SCAN+rVV10": 8.0, "CCSD(T) on a cluster": 5.6, "HSE06-D3(BJ)": 8.4, "rev-vdW-DF2": 9.4, "RPBE": 8.3, "ωB97M-V on a cluster": 5.9}, "spread_in_decades": 3.8}, {"celsius": 250, "log10_per_second": {"r²SCAN+rVV10": 9.8, "CCSD(T) on a cluster": 8.4, "HSE06-D3(BJ)": 10.0, "rev-vdW-DF2": 10.6, "RPBE": 10.0, "ωB97M-V on a cluster": 8.6}, "spread_in_decades": 2.2}, {"celsius": 600, "log10_per_second": {"r²SCAN+rVV10": 10.7, "CCSD(T) on a cluster": 9.9, "HSE06-D3(BJ)": 10.9, "rev-vdW-DF2": 11.2, "RPBE": null, "ωB97M-V on a cluster": 10.0}, "spread_in_decades": 1.3}]}]}, "notes": ["Where two minima follow each other on the path, the saddle between them wasn't located. They can differ in conformation or in bonding.", "A separate search over sites and conformers found no product of this equation alone that lies more than 0.05 eV below this path's."], "states": {"about": "All of these are r²SCAN+rVV10's, unless a key names another method. An atom's number is its place in the cell, and a bonded neighbour is any atom within about 1.3 times the sum of the covalent radii, which at a saddle can be a mere contact. Energies count from the surface before the step, with any arriving gas far away. An imaginary wavenumber is from DFT's curvature along a direction that the optimiser's model gave, so its size is roughly a lower limit. Stiff vibrations are the harmonic ones above 1300 cm⁻¹, of the atoms around the reacting bonds alone. A slab's gap and edges are those of the whole thin slab at its k-points, surface states and underside included, so they aren't the material's own. Where a molecule has no bound empty level, its LUMO is a state of its box. The dipole is the whole cell's, and is positive where its positive end is on top. Bader's charges are from VASP's smooth valence density, in basins that critic2 found, and in tests lay up to 0.23 e from those of our DFT code (about 6% of Si's, and 10% of H's). ", "in_order": [{"state": "the surface before the step", "is": "a minimum", "lengths_Å": {"Si85–N99": 1.7}, "stiff_vibrations_per_cm": [3375], "bonded_neighbours_Å": {"Si85": "F157 1.61, N99 1.70, N94 1.71, N79 1.71", "N99": "H132 1.02, Si85 1.70, Si72 1.72"}, "bader_charges_e": {"Si85": 3.14, "N99": -2.01}, "gap_eV": {"r²SCAN+rVV10": 3.86, "HSE06-D3(BJ)": 4.3}, "band_edges_from_the_vacuum_eV": {"r²SCAN+rVV10": {"highest_filled": -4.42, "lowest_empty": -0.56}, "HSE06-D3(BJ)": {"highest_filled": -5.05, "lowest_empty": -0.74}}, "dipole_e_Å": 0.6, "angles_deg": {"Si85–N99–Si72": 126}}, {"state": "the first arriving gas", "is": "a molecule of HF", "lengths_Å": {"F158–H159": 0.92}, "stiff_vibrations_per_cm": [4055], "bonded_neighbours_Å": {"F158": "H159 0.92", "H159": "F158 0.92"}, "bader_charges_e": {"F158": -0.77, "H159": 0.77}, "homo_lumo_gap_eV": {"r²SCAN+rVV10": 9.72, "HSE06-D3(BJ)": 10.73}}, {"state": "the second arriving gas", "is": "a molecule of CH₄O", "lengths_Å": {"O161–H165": 0.96}, "stiff_vibrations_per_cm": [1369, 1464, 1487, 1501, 2985, 3039, 3116, 3801], "bonded_neighbours_Å": {"O161": "H165 0.96, C160 1.42", "H165": "O161 0.96"}, "bader_charges_e": {"O161": -1.17, "H165": 0.61}, "homo_lumo_gap_eV": {"r²SCAN+rVV10": 6.37, "HSE06-D3(BJ)": 7.04}}, {"state": "the adsorbed complex", "is": "a minimum off the path, the lowest that was found with the gas whole, which may lie at another site", "energy_eV": -1.55, "lengths_Å": {"O161–H159": 4.04, "F158–H159": 1.03, "O161–H165": 1.0, "H159–N149": 1.45, "H165–N141": 1.73}, "bonded_neighbours_Å": {"N141": "H147 1.02, H142 1.02, Si90 1.76", "N149": "H152 1.02, H155 1.02, Si92 1.76", "F158": "H159 1.03", "H159": "F158 1.03", "O161": "H165 1.00, C160 1.42", "H165": "O161 1.00"}, "bader_charges_e": {"N141": -1.61, "N149": -1.65, "F158": -0.82, "H159": 0.69, "O161": -1.25, "H165": 0.65, "sum over the atoms from the gas": -0.17}, "gap_eV": {"r²SCAN+rVV10": 4.06, "HSE06-D3(BJ)": 4.57}, "dipole_e_Å": 0.24}, {"state": "the path's start", "is": "a minimum", "energy_eV": -1.13, "lengths_Å": {"Si85–F158": 4.43, "O161–H159": 1.49, "N99–H165": 3.25, "F158–H159": 0.98, "O161–H165": 0.98, "Si85–N99": 1.69}}, {"state": "saddle 1", "is": "a saddle", "energy_eV": -0.2, "lengths_Å": {"Si85–F158": 3.55, "O161–H159": 1.27, "N99–H165": 1.16, "F158–H159": 1.08, "O161–H165": 1.45, "Si85–N99": 1.79}, "angles_deg": {"H159–F158–Si85": 61, "N99–Si85–F158": 80, "F158–H159–O161": 179, "H165–O161–H159": 110, "O161–H165–N99": 152, "Si85–N99–H165": 97}, "imaginary_wavenumber_per_cm": 500, "bonded_neighbours_Å": {"Si85": "F157 1.59, N94 1.68, N79 1.70, N99 1.79", "N99": "H132 1.05, H165 1.16, Si85 1.79, Si72 1.83", "F158": "H159 1.08", "H159": "F158 1.08", "O161": "C160 1.41", "H165": "N99 1.16"}, "bader_charges_e": {"Si85": 3.13, "N99": -1.91, "F158": -0.81, "H159": 0.71, "O161": -1.21, "H165": 0.56}, "gap_eV": {"r²SCAN+rVV10": 4.31, "HSE06-D3(BJ)": 4.85}, "dipole_e_Å": -0.11}, {"state": "intermediate 1", "is": "a minimum", "energy_eV": -0.32, "lengths_Å": {"Si85–F158": 3.37, "O161–H159": 1.05, "N99–H165": 1.02, "F158–H159": 1.38, "O161–H165": 2.25, "Si85–N99": 1.81}}, {"state": "intermediate 2", "is": "a minimum", "energy_eV": -0.46, "lengths_Å": {"Si85–F158": 3.05, "O161–H159": 1.03, "N99–H165": 1.08, "F158–H159": 1.44, "O161–H165": 2.93, "Si85–N99": 1.79}}, {"state": "saddle 2", "is": "a saddle", "energy_eV": -0.39, "lengths_Å": {"Si85–F158": 2.37, "O161–H159": 1.01, "N99–H165": 1.07, "F158–H159": 1.51, "O161–H165": 2.94, "Si85–N99": 1.8}, "angles_deg": {"H159–F158–Si85": 104, "N99–Si85–F158": 72, "F158–H159–O161": 175, "H165–O161–H159": 54, "O161–H165–N99": 131, "Si85–N99–H165": 113}, "bonded_neighbours_Å": {"Si85": "F157 1.60, N94 1.69, N79 1.75, N99 1.80", "N99": "H132 1.04, H165 1.07, Si72 1.80, Si85 1.80", "F158": "none", "H159": "O161 1.01", "O161": "H159 1.01, C160 1.41", "H165": "N99 1.07"}, "bader_charges_e": {"Si85": 3.14, "N99": -1.88, "F158": -0.83, "H159": 0.69, "O161": -1.27, "H165": 0.54}, "gap_eV": {"r²SCAN+rVV10": 4.13, "HSE06-D3(BJ)": 4.65}, "dipole_e_Å": 0.09}, {"state": "the path's end", "is": "a minimum", "energy_eV": -0.61, "lengths_Å": {"Si85–F158": 1.77, "O161–H159": 0.98, "N99–H165": 1.06, "F158–H159": 1.68, "O161–H165": 3.2, "Si85–N99": 1.87}, "bonded_neighbours_Å": {"Si85": "F157 1.65, F158 1.77, N94 1.72, N79 1.82, N99 1.87", "N99": "H132 1.04, H165 1.06, Si72 1.77, Si85 1.87", "F158": "Si85 1.77", "H159": "O161 0.98", "O161": "H159 0.98, C160 1.42", "H165": "N99 1.06"}, "bader_charges_e": {"Si85": 3.17, "N99": -1.84, "F158": -0.86, "H159": 0.67, "O161": -1.24, "H165": 0.52}, "gap_eV": {"r²SCAN+rVV10": 3.85, "HSE06-D3(BJ)": 4.33}, "dipole_e_Å": 0.48}, {"state": "the surface after the step", "is": "a minimum", "lengths_Å": {"Si85–F158": 1.7, "N99–H165": 1.05, "Si85–N99": 1.89}, "stiff_vibrations_per_cm": [1307, 1618, 2905, 3101], "bonded_neighbours_Å": {"Si85": "F157 1.66, F158 1.70, N94 1.73, N79 1.83, N99 1.89", "N99": "H132 1.04, H165 1.05, Si72 1.76, Si85 1.89", "F158": "Si85 1.70", "H165": "N99 1.05"}, "bader_charges_e": {"Si85": 3.18, "N99": -1.83, "F158": -0.87, "H165": 0.53}, "gap_eV": {"r²SCAN+rVV10": 3.79, "HSE06-D3(BJ)": 4.29}, "band_edges_from_the_vacuum_eV": {"r²SCAN+rVV10": {"highest_filled": -4.48, "lowest_empty": -0.7}, "HSE06-D3(BJ)": {"highest_filled": -5.09, "lowest_empty": -0.8}}, "dipole_e_Å": 0.55}, {"state": "the leaving gas", "is": "a molecule of CH₄O", "lengths_Å": {"O161–H159": 0.96}, "stiff_vibrations_per_cm": [1368, 1465, 1485, 1500, 2979, 3032, 3111, 3799], "bonded_neighbours_Å": {"H159": "O161 0.96", "O161": "H159 0.96, C160 1.42"}, "bader_charges_e": {"H159": 0.6, "O161": -1.16}, "homo_lumo_gap_eV": {"r²SCAN+rVV10": 6.39, "HSE06-D3(BJ)": 7.05}}]}, "structures": {"about": "Positions in Å of the reacting groups and the atoms that hold them, with the vacuum along +z. The minima and saddles are r²SCAN+rVV10's. The slab is periodic in its plane, so two bonded atoms may be printed a cell apart.", "the path's start": "Si72 -1.16 2.40 11.56; N79 1.97 1.38 11.53; Si85 1.54 2.25 12.93; N94 2.19 3.81 13.16; N99 -0.15 2.40 12.96; H132 -0.46 3.12 13.62; F157 2.02 1.40 14.25; F158 2.20 4.45 16.73; H159 1.75 3.58 16.70; C160 1.34 1.36 17.67; O161 1.06 2.26 16.59; H162 0.85 0.40 17.51; H163 2.41 1.21 17.80; H164 0.93 1.82 18.58; H165 1.39 1.86 15.76", "saddle 1": "Si72 -1.17 2.38 11.58; N79 1.98 1.38 11.51; Si85 1.67 2.25 12.93; N94 2.21 3.83 13.09; N99 -0.11 2.37 13.07; H132 -0.30 3.30 13.53; F157 2.23 1.39 14.15; F158 1.37 3.38 16.28; H159 0.71 2.60 15.93; C160 0.27 0.48 16.16; O161 -0.06 1.68 15.50; H162 -0.61 -0.18 16.23; H163 1.07 -0.06 15.65; H164 0.60 0.70 17.18; H165 -0.21 1.79 14.06", "saddle 2": "Si72 -1.19 2.41 11.51; N79 1.93 1.39 11.57; Si85 1.61 2.20 13.09; N94 2.19 3.79 13.12; N99 -0.19 2.38 13.00; H132 -0.37 3.26 13.53; F157 2.38 1.24 14.11; F158 0.78 2.59 15.28; H159 0.45 1.21 15.79; C160 1.25 -0.32 16.73; O161 0.17 0.28 16.06; H162 0.91 -1.25 17.21; H163 2.07 -0.57 16.04; H164 1.66 0.33 17.51; H165 -0.71 1.71 13.65", "the path's end": "Si72 -1.20 2.41 11.49; N79 1.91 1.39 11.62; Si85 1.62 2.16 13.25; N94 2.22 3.77 13.15; N99 -0.21 2.40 12.95; H132 -0.39 3.29 13.47; F157 2.73 1.18 13.98; F158 1.02 2.25 14.91; H159 0.50 0.89 15.75; C160 1.22 -0.53 16.86; O161 0.14 0.10 16.20; H162 0.82 -1.41 17.38; H163 2.00 -0.85 16.16; H164 1.67 0.13 17.61; H165 -0.73 1.74 13.60"}, "notes_on_the_results": {"doubts": ["The path's start lies 0.42 eV above the adsorbed complex. No path up to it was converged, so a higher saddle may lie there."]}, "run_times": ["search for the lowest product with the learned potential PET-MAD and D3(BJ), 3 runs (159 to 165 atoms): 590 to 999 s each on 16 vCPUs (AMD EPYC).", "search for the step's paths with the learned potential PET-MAD and D3(BJ) (165 atoms): 5,840 s on 16 vCPUs (AMD EPYC).", "starts for a second search with the learned potential PET-MAD and D3(BJ) (165 atoms): 516 s on 8 vCPUs (AMD EPYC).", "searches for saddles and their ends with a learned potential, and not DFT (165 atoms): 124 s on one shared H100.", "single points on a second search's paths with the learned potential PET-MAD and D3(BJ) (165 atoms): 132 s on 4 vCPUs (Intel Xeon).", "first guesses at the step's saddles with the learned potential PET-MAD and D3(BJ) (159 atoms): 697 s on 16 vCPUs (AMD EPYC).", "relaxations with a learned potential, and not DFT (159 atoms): 42 s on one shared H100.", "checks of the proposed structures with the learned potential PET-MAD and D3(BJ) (159 atoms): 96 s on 8 vCPUs (AMD EPYC).", "search for adsorbed complexes with the learned potential PET-MAD and D3(BJ), 3 runs (165 atoms): 962 to 1,085 s each on 16 vCPUs (AMD EPYC, Intel Xeon).", "single points of a molecule or a capped cluster in HSE06-D3(BJ), ωB97M-V, r²SCAN+rVV10, in a triple-zeta basis, in PySCF, 9 runs (2 to 22 atoms): 10 to 223 s each on 8 vCPUs (AMD EPYC, Intel Xeon).", "CCSD(T) of a molecule or a capped cluster in a triple-zeta basis, with MP2 in a quadruple-zeta one, in PySCF, 4 runs (2 to 14 atoms): 10 to 157 s each on 8 vCPUs (AMD EPYC, Intel Xeon).", "CCSD(T) of a molecule or a capped cluster in a triple-zeta basis, with MP2 in a quadruple-zeta one, in PySCF, 5 runs (16 to 22 atoms): 265 to 1,283 s each on 16 vCPUs (AMD EPYC, Intel Xeon)."]}